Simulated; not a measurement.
{"formula": "ScNb2Fe9", "space_group": "R-3m", "property": "orbital make-up of the electronic states", "method": {"name": "r²SCAN, with Löwdin's projections of the states", "program": "our DFT code", "known_error": "In our tests on 61 crystals, our DFT code and VASP agreed within 0.05 eV on a centre and 1 point on a share nine times in ten, but another choice of orbitals often changes a share by 10 to 60% of itself, and typically moves a centre by 0.1 eV, or by 0.3 for an early metal's d and 0.7 for a metal's p."}, "notes": ["Our DFT code projects the states on free atoms' orbitals, made orthogonal by Löwdin's method, and our own script averages over energy, so counts and shares are approximate.", "A shell's centre is the mean energy of the middle 80% of its filled states, over all its element's atoms, and its marks are the means around their 10% and 90% points. Its count includes its share of the bonds, so a formally empty shell has one too.", "Energies are from the Fermi level, and states are counted down to −12 eV, or −17 for Sc 3d and Nb 4d. A shell may have gaps between its marks, so its centre is a mean and needn't be a level. Weight in a distant band can pull a mark far out, and the centre too.", "Densities of states are of both spins, and are converged to about 5%, except beside narrow peaks and in dips. Those at the Fermi level are averaged over about 0.1 eV, so beside a steep edge they take in its tail.", "The rest of the states lies in shells that aren't named, such as most elements' outer s, or in no orbital, as between the atoms. Most metals' empty p shells aren't projected on, so their neighbours' counts and shares take in part of that weight.", "The d shell of Sc is wide enough to take in part of the neighbours' states, so its weight in the filled states and at the Fermi level can be too high.", "The remaining notes are on the crystal's structure and ground state.", "r²SCAN puts the magnetic metals Cr, Fe and Co too low in energy beside many of their compounds, so one that has been made can seem unstable, most of all where that element is among its competing phases.", "r²SCAN can give a metal moments that are too large, or that the real one lacks, and can choose the wrong order."], "values": {"filled_shells": {"Sc 3d": {"electrons_per_atom": 1.9, "centre_eV": -2.03, "lower_mark_eV": -4.5, "upper_mark_eV": -0.6}, "Nb 4d": {"electrons_per_atom": 4.3, "centre_eV": -2.61, "lower_mark_eV": -4.7, "upper_mark_eV": -0.7}, "Fe 3d": {"electrons_per_atom": 6.8, "centre_eV": -2.53, "lower_mark_eV": -4.4, "upper_mark_eV": -0.9}}, "states_at_the_fermi_level_per_eV_per_atom": 0.56, "mean_states_per_eV_per_atom_in_ranges_from_the_fermi_level": {"−1.5 to 0 eV": 1.1, "−0.3 to 0 eV": 0.54, "0 to 0.3 eV": 0.77, "0 to 1.5 eV": 0.9}, "shares_at_the_fermi_level_percent": {"Fe 3d": 51, "Nb 4d": 30, "Sc 3d": 3, "the rest": 16}, "states_at_the_fermi_level_per_eV_per_atom_of_its_element": {"Sc 3d": 0.23, "Nb 4d": 1.0, "Fe 3d": 0.38}}, "structure": {"cell": {"a": 4.889, "c": 23.661}, "sites": [["Sc", "3a", 0, 0, 0], ["Nb", "6c", 0, 0, 0.1431], ["Fe", "3b", 0, 0, 0.5], ["Fe", "6c", 0, 0, 0.3331], ["Fe", "18h", 0.1655, 0.8345, 0.2484]], "relaxed_in": "r²SCAN", "starting_structure": "a calculated one from the Alexandria database"}, "ground_state": {"method": "r²SCAN", "program": "our DFT code", "energy_above_hull_meV_per_atom": 35, "magnetic_order": "ferrimagnetic"}, "notes_on_the_results": {"notes": ["Within 1.5 eV of the Fermi level the density of states, per eV and atom and averaged over about 0.1 eV, is highest (1.68) at the lower end of that range. Within 1.5 eV of the Fermi level it is lowest (0.54) at −0.10 eV."]}, "run_times": {"this_property": ["Our DFT code, r²SCAN single point with density of states (12 atoms, 9×9×9 k-mesh, 16×16×16 k-mesh for the density of states, spin-polarised): 1.7 min on 16 vCPUs (AMD EPYC)."]}}